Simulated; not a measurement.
{"formula": "Ca2FeNi3Ge4", "space_group": "P-4m2", "property": "altermagnetism and spin splitting", "method": {"name": "r²SCAN", "program": "dft", "known_error": "Its classing of a given order agreed with a second analysis for all 137 antiferromagnets in our tests, so it is as sure as the calculated order and structure."}, "notes": ["In the calculated order, spins are opposed in half of the Fe–Fe pairs at 4.04 Å and in all at 5.71 Å. The real crystal's pattern can be another.", "The remaining notes are on the crystal's structure and ground state.", "r²SCAN puts the magnetic metals Cr, Fe and Co too low in energy beside many of their compounds, so one that has been made can seem unstable, most of all where that element is among its competing phases.", "r²SCAN can give a metal moments that are too large, or that the real one lacks, and can choose the wrong order."], "caution": "The crystal's structure or ground state is in some doubt; see the notes after the results.", "values": {"is_altermagnet": false, "largest_spin_moment_within_a_sphere_μB": 2.62}, "structure": {"cell": {"a": 4.037, "c": 10.019}, "sites": [["Ca", "2g", 0, 0.5, 0.2543], ["Fe", "1a", 0, 0, 0], ["Ni", "1b", 0.5, 0.5, 0], ["Ni", "2g", 0, 0.5, 0.6263], ["Ge", "1c", 0.5, 0.5, 0.5], ["Ge", "1d", 0, 0, 0.5], ["Ge", "2g", 0, 0.5, 0.866]], "relaxed_in": "r²SCAN", "starting_structure": "a calculated one from the Alexandria database"}, "ground_state": {"method": "r²SCAN", "program": "dft", "energy_above_hull_meV_per_atom": 49, "magnetic_order": "antiferromagnetic"}, "notes_on_the_results": {"notes": ["It isn't an altermagnet, since a translation takes one spin's atoms to the other's, which makes the two spins' bands the same at every k-point. None of the orders that were searched is one.", "The remaining notes are on the crystal's structure and ground state.", "In its magnetic order, a distortion strains the crystal by up to 0.4% and shifts atoms by up to 0.02 Å, which is averaged out in the structure that is given."]}}